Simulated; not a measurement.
{"material": "amorphous In₄₄Zn₂₉Ga₂₇ oxide", "family": "amorphous oxide semiconductors", "design": {"base": "In", "second": "Ga", "second_percent": 27, "third": "Zn", "third_percent": 29, "fourth": null, "fourth_percent": 0}, "nominal_atomic_percent": {"Ga": 11.46, "In": 18.68, "O": 57.54, "Zn": 12.31}, "method": "One cell of this glass, which learned potentials quenched from the melt and DFT then relaxed. One cell's values scatter about the glass's. Springs kept the hot anions from pairing. So fast a quench leaves more disorder than a real glass has, and the composition may really crystallise or unmix. VASP then calculated the cells in r²SCAN+rVV10 at one k-point, without spin. A cell counts as relaxed if no force is over 0.15 eV/Å. A learned potential proposes how the ions follow a strain or a field, and directions in which it slides are pinned. That can leave one cell's modulus a fifth too high. The moduli are Voigt's averages, an upper bound. Neighbours are counted within 1.32 times the cation's usual distance to its three nearest anions, and their means are over the cations. The mean bond length averages each kind of bond's median. The formation energy is from the elements' crystals and molecules, whose runs had their own cutoff and k-meshes, with no correction. The electrons' responses are plain r²SCAN's. The spectrum is of independent electrons on a finer mesh, with the empty bands raised by HSE06's shift. Tauc's line is fitted where α is 30,000 to 200,000 per cm, and no gap is given where it ends well below the cells' lowest transitions. The index is at 633 nm, from ε∞ in a finite field, with that spectrum's dispersion.", "check_against_measurements": {"summary": "Against measurements on dense films and bulk glasses of oxides and oxynitrides, this method's mean error, and its root-mean-square error in a change, were: density 1% low and 5% (45 cases); Young's modulus 18% low and 21% (29 cases); index 1% high and 3% (34 cases); dielectric constant κ 3% low and 37% (76 cases); Tauc gap 13% low and 23% (31 cases, and 1 with no value). Over amorphous materials of all sorts, they were 1% high and 2% for 50 bond lengths, and 1% high and 13% for 53 coordination numbers. No formation energy or thermal conductivity was compared.", "properties": {"density": {"bar": "met", "least_change_taken_as_resolved": "12%"}, "Young's modulus": {"bar": "missed, with an error in a change of 21% (23% among films), against a bar of 11% and 64% for predicting no change", "least_change_taken_as_resolved": "26%"}, "refractive index": {"bar": "missed, with an error in a change of 4.1% among films, against a bar of 3.5% and 19% for predicting no change", "least_change_taken_as_resolved": "7%"}, "dielectric constant κ": {"bar": "missed, with an error in a change of 37% (45% among films), against a bar of 15% and 90% for predicting no change", "least_change_taken_as_resolved": "57%"}, "mean bond length": {"bar": "missed, with an error in a change of 2.7% among films, against a bar of 2% and 22% for predicting no change", "least_change_taken_as_resolved": "4%"}, "mean coordination number": {"bar": "missed, with an error in a change of 13% (15% among films), against a bar of 10% and 69% for predicting no change", "least_change_taken_as_resolved": "17%"}}}, "atoms_in_the_cell": {"Ga": 11, "In": 19, "O": 57, "Zn": 12}, "density_g_per_cm3": 6.249, "youngs_modulus_gpa": 104.042, "mean_coordination": 5.071, "mean_bond_length_angstrom": 2.067, "formation_energy_ev_per_atom": -1.785, "bulk_modulus_gpa": 99.269, "shear_modulus_gpa": 39.251, "failures": [], "structure_from_the_learned_potential": {"cubic_cell_side_angstrom": 10.742, "positions_angstrom": {"Ga": [[6.243, 7.33, 5.241], [1.883, 10.414, 10.392], [9.564, 6.662, 9.585], [9.216, 6.941, 3.555], [6.629, 6.807, 8.247], [6.523, 1.734, 8.598], [9.83, 1.613, 3.263], [4.613, 4.449, 9.355], [1.831, 5.6, 9.896], [9.917, 10.281, 8.326], [9.792, 9.716, 4.925]], "In": [[7.424, 9.374, 9.774], [3.521, 6.024, 6.801], [9.657, 9.476, 1.154], [0.933, 4.853, 5.152], [1.787, 10.729, 2.928], [9.874, 1.993, 9.941], [6.658, 1.138, 4.951], [1.373, 8.261, 7.532], [4.103, 4.946, 3.657], [8.984, 2.671, 6.761], [2.036, 2.846, 1.142], [7.275, 4.132, 4.04], [6.689, 9.305, 2.769], [2.672, 2.379, 8.73], [3.512, 7.698, 1.79], [7.0, 6.305, 1.216], [4.77, 0.224, 0.114], [4.209, 9.922, 7.702], [10.064, 4.511, 1.739]], "O": [[3.169, 0.868, 4.254], [5.573, 7.588, 1.866], [5.288, 10.638, 6.076], [10.274, 1.352, 7.83], [3.278, 0.374, 9.231], [8.841, 5.546, 0.152], [5.477, 8.646, 4.281], [3.462, 7.843, 8.061], [0.886, 10.0, 1.201], [10.642, 9.634, 6.576], [7.375, 1.325, 6.912], [7.555, 4.233, 6.111], [3.101, 0.877, 1.382], [8.353, 8.056, 2.263], [5.901, 10.7, 8.925], [8.856, 2.864, 0.868], [6.146, 8.02, 6.955], [0.897, 4.477, 0.305], [5.082, 2.88, 8.196], [3.475, 9.18, 0.19], [6.208, 7.615, 9.831], [6.617, 10.091, 0.819], [3.277, 6.321, 0.033], [1.66, 6.775, 5.989], [5.333, 5.501, 7.952], [0.381, 2.771, 2.613], [2.807, 4.755, 8.469], [5.379, 2.913, 4.957], [8.363, 5.372, 2.728], [10.234, 4.346, 6.474], [10.473, 8.328, 3.941], [5.905, 4.647, 2.574], [8.93, 0.344, 2.285], [3.595, 3.279, 10.435], [8.103, 2.817, 8.871], [8.533, 2.391, 4.363], [10.728, 5.71, 3.52], [7.99, 10.025, 4.828], [6.077, 1.957, 0.133], [9.113, 8.211, 10.384], [6.015, 4.821, 10.587], [6.115, 0.773, 2.973], [2.209, 1.983, 6.812], [0.574, 6.652, 8.997], [1.185, 1.682, 10.235], [0.82, 9.642, 9.045], [9.131, 0.073, 10.129], [8.387, 9.338, 7.946], [2.896, 4.318, 5.347], [8.056, 6.85, 5.047], [5.106, 5.872, 5.304], [2.688, 6.289, 3.056], [3.62, 3.296, 2.448], [2.733, 8.956, 3.382], [8.373, 6.254, 8.216], [0.158, 0.451, 4.339], [2.584, 9.705, 6.371]], "Zn": [[3.477, 2.386, 5.46], [5.178, 3.456, 1.111], [7.736, 3.974, 10.34], [4.254, 7.692, 9.834], [1.543, 7.528, 4.092], [3.921, 9.766, 4.829], [5.743, 3.934, 6.645], [7.468, 1.223, 1.31], [4.365, 1.547, 2.891], [8.83, 5.7, 6.447], [7.107, 9.776, 6.621], [1.228, 0.437, 6.334]]}}, "structure_relaxed_by_dft": {"cubic_cell_side_angstrom": 10.727, "positions_angstrom": {"Ga": [[6.24, 7.342, 5.249], [1.883, 10.384, 10.378], [9.554, 6.65, 9.569], [9.196, 6.944, 3.541], [6.623, 6.796, 8.239], [6.516, 1.724, 8.61], [9.819, 1.627, 3.268], [4.606, 4.43, 9.333], [1.828, 5.589, 9.876], [9.904, 10.255, 8.315], [9.762, 9.706, 4.911]], "In": [[7.42, 9.356, 9.777], [3.514, 6.011, 6.78], [9.646, 9.449, 1.18], [0.958, 4.823, 5.1], [1.776, 10.716, 2.928], [9.864, 1.988, 9.929], [6.655, 1.142, 4.942], [1.368, 8.24, 7.507], [4.114, 4.934, 3.643], [8.973, 2.678, 6.763], [2.036, 2.841, 1.143], [7.263, 4.138, 4.036], [6.659, 9.302, 2.773], [2.661, 2.367, 8.715], [3.495, 7.688, 1.794], [6.976, 6.31, 1.194], [4.763, 0.227, 0.113], [4.198, 9.899, 7.685], [10.038, 4.509, 1.738]], "O": [[3.149, 0.875, 4.249], [5.55, 7.571, 1.892], [5.263, 10.669, 6.074], [10.27, 1.345, 7.813], [3.281, 0.375, 9.212], [8.83, 5.533, 0.157], [5.449, 8.651, 4.289], [3.452, 7.821, 8.048], [0.888, 9.968, 1.209], [10.612, 9.59, 6.562], [7.377, 1.315, 6.914], [7.551, 4.237, 6.102], [3.104, 0.87, 1.391], [8.308, 8.046, 2.25], [5.892, 10.657, 8.915], [8.844, 2.85, 0.883], [6.107, 8.033, 6.97], [0.883, 4.459, 0.297], [5.072, 2.865, 8.175], [3.473, 9.164, 0.189], [6.22, 7.579, 9.851], [6.599, 10.081, 0.826], [3.265, 6.319, 0.047], [1.646, 6.753, 5.968], [5.324, 5.494, 7.928], [0.395, 2.798, 2.638], [2.804, 4.742, 8.453], [5.382, 2.91, 4.941], [8.339, 5.376, 2.73], [10.235, 4.33, 6.421], [10.456, 8.355, 3.87], [5.907, 4.627, 2.554], [8.936, 0.342, 2.29], [3.592, 3.249, 10.424], [8.114, 2.819, 8.86], [8.505, 2.391, 4.356], [10.714, 5.718, 3.503], [7.95, 10.011, 4.819], [6.086, 1.951, 0.089], [9.115, 8.198, 10.381], [6.005, 4.818, 10.561], [6.111, 0.785, 2.955], [2.192, 1.987, 6.802], [0.577, 6.641, 8.963], [1.181, 1.663, 10.238], [0.821, 9.611, 9.032], [9.114, 0.075, 10.122], [8.372, 9.303, 7.944], [2.918, 4.31, 5.344], [8.066, 6.885, 5.061], [5.119, 5.862, 5.287], [2.681, 6.266, 3.061], [3.612, 3.294, 2.443], [2.725, 8.943, 3.372], [8.367, 6.233, 8.198], [0.16, 0.464, 4.357], [2.569, 9.693, 6.36]], "Zn": [[3.499, 2.366, 5.48], [5.177, 3.446, 1.1], [7.725, 3.967, 10.33], [4.259, 7.677, 9.816], [1.529, 7.522, 4.082], [3.906, 9.763, 4.826], [5.74, 3.938, 6.635], [7.478, 1.225, 1.299], [4.362, 1.553, 2.896], [8.845, 5.7, 6.427], [7.084, 9.791, 6.644], [1.207, 0.442, 6.305]]}}, "run_times": ["melt and quench on the learned potential PET-MAD-S 1.6 (with VASP's single points, to correct its pressure), 6 runs (99 to 101 atoms): 1,926 to 3,973 s each on 16 vCPUs (AMD EPYC, Intel Xeon).", "r²SCAN+rVV10 relaxation in VASP, 6 runs (99 to 101 atoms): 3,712 to 7,334 s each on 16 vCPUs (AMD EPYC, Intel Xeon).", "r²SCAN response to a field in VASP, 4 runs (99 to 101 atoms): 2,124 to 3,331 s each on 16 vCPUs (AMD EPYC, Intel Xeon).", "r²SCAN+rVV10 force constants in VASP, 4 runs (99 to 101 atoms): 1,350 to 2,377 s each on 16 vCPUs (AMD EPYC, Intel Xeon).", "r²SCAN+rVV10 elastic constants in VASP, 5 runs (99 to 101 atoms): 2,416 to 4,785 s each on 16 vCPUs (AMD EPYC).", "HSE06 levels in VASP, 4 runs (99 to 101 atoms): 266 to 362 s each on 16 vCPUs (AMD EPYC, Intel Xeon).", "r²SCAN optical spectrum in VASP, 4 runs (99 to 101 atoms): 1,684 to 2,106 s each on 16 vCPUs (AMD EPYC, Intel Xeon)."]}